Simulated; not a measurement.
{"formula": "V2CAs", "space_group": "P6_3/mmc", "property": "surface energy and work function", "of": {"face": "(1 0 -1 1)", "terminations": ["V, with C at 1.11 Å beneath it as cut", "As, with V at 0.46 Å and C at 1.09 Å beneath it as cut"]}, "method": {"name": "r²SCAN on a slab", "program": "dft", "known_error": "In our r²SCAN tests, work functions were 0.2 eV too low on average and up to 0.7 (37 faces of 16 crystals), and five elements' mean surface energies within 21% of measurement; compounds' are untested."}, "notes": ["The surface stress is rough: in our test on one face of a metal, it went from 0.8 to 1.9 N/m with the mesh and the thickness.", "The cut isn't flat, but goes round some atoms.", "The cut breaks 33.4 V–V (2.73 to 3.11 Å), 13.9 V–As (2.53 Å) and 11.1 V–C (2.07 Å) bonds per nm², for the two new faces together.", "The slab's two sides differ, so its energy and stress are their means, and any pair of numbers is in the order of the terminations.", "The slab is bare and stoichiometric. A learned potential (PET-OMat) chose its cut and starting positions, from which r²SCAN relaxed it, with its middle held. A reconstruction may have been missed, and no other thickness was tried."], "values": {"mean_surface_energy_J_per_m2": 1.79, "work_function_eV": [3.51, 4.73], "mean_tensile_surface_stress_averaged_over_directions_N_per_m": 2.7, "outer_atoms_move_out_from_slab_middle_A": [{"V": -0.38}, {"As": 0.21}]}, "structure": {"cell": {"a": 3.11, "c": 11.243}, "sites": [["V", "4f", "1/3", "2/3", 0.5915], ["C", "2a", 0, 0, 0], ["As", "2c", "1/3", "2/3", 0.25]], "relaxed_in": "r²SCAN", "starting_structure": "a calculated one from the Materials Project", "slab": {"atoms": 32, "thickness_A": 10.5, "surface_cell": {"a": 3.11, "b": 11.67, "gamma": 82.3}}}, "ground_state": {"method": "r²SCAN", "program": "dft", "energy_above_hull_meV_per_atom": 12, "magnetic_order": "none"}, "run_times": {"this_property": ["The learned potential PET-OMat, first guess at the structure, which DFT may not use (8 atoms): 9 s on 4 vCPUs (AMD EPYC).", "The learned potential PET-OMat, screening and relaxations of candidate slabs, 3 runs (at most 112 atoms): from 60 s (1 face) to 2.2 min (13 faces) on 16 vCPUs (AMD EPYC), summing to 4.8 min.", "r²SCAN relaxation in a fixed cell, 2 runs (32 atoms, 48 k-points, cell with vacuum): 4 s (5 steps) and 7 s (7 steps) on one H100 GPU.", "r²SCAN relaxation in a fixed cell, 2 runs (cell with vacuum, 5 steps): 21 s (8 atoms, 144 k-points) and 50 s (16 atoms, 84 k-points) on 4 vCPUs (Intel Xeon).", "r²SCAN single point, 7 runs: from 13 s (8 atoms, 1,944 k-points) to 4.1 min (32 atoms, 90 k-points, cell with vacuum) on 4 vCPUs, summing to 11 min.", "r²SCAN single point (32 atoms, 90 k-points, cell with vacuum): 5 s on one H100 GPU.", "Together these used 2.1 vCPU-hours and 16 s of an H100.", "These runs were for 4 cuts of its faces together."]}}